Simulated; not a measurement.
{"formula": "Lu2O3", "space_group": "Ia-3", "property": "Seebeck coefficient against doping and temperature", "of": {"carriers": "electrons"}, "method": {"name": "Boltzmann equation at a constant relaxation time, on r²SCAN's bands with spin–orbit coupling", "program": "The DFT code and BoltzTraP2 26.3.1", "known_error": "In our only tests with gaps over 1 eV in r²SCAN, on three oxides and TiCoSb, whose gaps reach 2.2 eV, it fell short of all 14 measured coefficients, typically by a third."}, "notes": ["BoltzTraP2 interpolated the bands from 33 k-points that symmetry leaves distinct, and misses further points near the edges by about 2 meV.", "Each mass is that of one parabolic band with as many electrons and the same conductivity or Seebeck coefficient.", "While one sign of carrier conducts, the coefficient depends on how the relaxation time changes with energy, and not on its length. The second set of values has scattering in proportion to the density of states, which in doped crystals missed measurements by more, nearly always falling short, and sometimes had the wrong sign.", "The highest power factor is sought among the dopings of 10¹⁷ to 10²¹ per cm³ that give the coefficient the carriers' own sign, and leave the Fermi level within 0.5 eV of the gap.", "Doping only moves the Fermi level in the static crystal's bands, which is crude at 10²¹ per cm³. Phonon drag and polarons are left out, and whether the crystal can be so doped or so heated isn't calculated.", "The remaining notes are on the crystal's structure and ground state.", "The gap in r²SCAN is typically 20 to 30% too narrow, by our tests."], "caution": "Some of these results are doubtful; see the notes after them.", "values": {"net_doping_per_cm3": [1e+18, 1e+19, 1e+20, 1e+21], "seebeck_coefficient_microvolt_per_K": {"300 K": [-389, -200, -62, null], "600 K": [-480, -285, -114, null], "900 K": [-534, -337, -156, null]}, "seebeck_coefficient_with_scattering_by_density_of_states_microvolt_per_K": {"300 K": [-338, -156, -37, null], "600 K": [-428, -235, -75, null], "900 K": [-480, -284, -108, null]}, "conductivity_over_relaxation_time_1e18_per_ohm_m_s": {"300 K": [0.062, 0.61, 5.7, null], "600 K": [0.059, 0.59, 5.5, null], "900 K": [0.056, 0.56, 5.3, null]}, "fermi_level_above_the_conduction_band_bottom_eV": {"300 K": [-0.05, 0.02, 0.17, null], "600 K": [-0.16, -0.03, 0.15, null], "900 K": [-0.29, -0.1, 0.13, null]}, "conductivity_mass_in_electron_masses": {"300 K": [0.46, 0.46, 0.49, null], "600 K": [0.48, 0.48, 0.51, null], "900 K": [0.5, 0.5, 0.53, null]}, "seebeck_mass_in_electron_masses": {"300 K": [0.44, 0.44, 0.45, null], "600 K": [0.45, 0.45, 0.46, null], "900 K": [0.46, 0.46, 0.47, null]}, "highest_power_factor_over_relaxation_time_1e10_W_per_m_K2_s": {"300 K": 2.7, "600 K": 7.4, "900 K": 13}, "doping_at_that_power_factor_per_cm3": {"300 K": 3e+19, "600 K": 7e+19, "900 K": 1e+20}, "seebeck_coefficient_at_that_power_factor_microvolt_per_K": {"300 K": -129, "600 K": -136, "900 K": -138}, "gap_of_these_bands_eV": 3.89}, "structure": {"cell": {"a": 10.358}, "sites": [["Lu", "8a", 0, 0, 0], ["Lu", "24d", 0.2831, 0, 0.25], ["O", "48e", 0.0975, 0.1417, 0.6298]], "relaxed_in": "r²SCAN", "starting_structure": "a calculated one from the Materials Project"}, "ground_state": {"method": "r²SCAN", "program": "dft", "energy_above_hull_meV_per_atom": 0, "magnetic_order": "none"}, "notes_on_the_results": {"notes": ["The bands have a gap of 3.89 eV, against a gap of 4.10 eV without spin–orbit coupling.", "Within 0.3 eV of their bottom, the conduction bands have minima at Γ (one valley).", "A null Seebeck coefficient at one doping is where the Fermi level would lie over 0.5 eV beyond the gap, which wasn't calculated.", "The remaining notes are on the crystal's structure and ground state.", "Learned potentials relaxed some other structures of this formula and put them higher, and DFT didn't calculate them, so one may still be lower."]}, "run_times": {"this_property": ["r²SCAN+SOC single point with band energies, 3 runs (40 atoms, 3×3×3 k-mesh): from 6.0 min (bands at 11 k-points) to 11 min (bands at 31 k-points) on 16 vCPUs (AMD EPYC), summing to 24 min.", "BoltzTraP2, band interpolation and Boltzmann transport (40 atoms, 69 bands, 33 irreducible k-points): 13 s on 4 vCPUs (Intel Xeon).", "BoltzTraP2, band interpolation and search for valleys (40 atoms, 69 bands, 33 irreducible k-points): 2 s on 4 vCPUs (Intel Xeon).", "Together these used 6.5 vCPU-hours."]}}